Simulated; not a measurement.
{"formula": "CsBiS2", "space_group": "P2_1/c", "property": "infrared spectrum", "method": {"name": "r²SCAN+rVV10, from the harmonic vibrations at Γ and the Born charges, with the response to a field in r²SCAN", "program": "dft", "known_error": "In our tests of r²SCAN on 200 measured infrared and Raman lines of 41 crystals, half of the frequencies were within 1.6% and nine in ten within 7%, soft ones worst, but no intensity was compared with a measurement."}, "notes": ["By symmetry, the optical modes are 12Ag + 12Bg, seen in Raman spectra alone; and 11Au + 10Bu, seen in infrared spectra alone.", "Only a few kinds of bond are examined in naming a mode's motion, so it may also stretch others.", "The lines are at their harmonic, transverse frequencies. Stability away from Γ wasn't calculated. Intensities are areas, averaged over directions and for a mole of the formula as it's written. A relative one has the largest as 100, and is null where symmetry forbids the line. Brackets give the direction of the field that is absorbed. Only the main shares of the kinetic energy are given.", "The values leave out spin–orbit coupling.", "The remaining notes are on the crystal's structure and ground state.", "Without spin–orbit coupling, the gap in r²SCAN+rVV10 of a compound of Pb, Bi or Po can be far wider than the real one, as it is in PbTe and Bi₂Te₃.", "With spin–orbit coupling a gap in r²SCAN+rVV10 is usually too narrow, so it needn't be nearer the real one than the gap without."], "caution": "Some of these results are doubtful; see the notes after them.", "structure": {"cell": {"a": 7.756, "b": 9.572, "c": 7.315, "beta": 101.67}, "sites": [["Cs", "4e", 0.1327, 0.0668, 0.285], ["Bi", "4e", 0.4174, 0.6657, 0.3543], ["S", "4e", 0.1903, 0.7477, 0.5376], ["S", "4e", 0.3228, 0.0888, 0.8024]], "relaxed_in": "r²SCAN+rVV10", "starting_structure": "a calculated one from the Materials Project"}, "values": {"infrared_active_lines": 21, "strongest_line_cm-1": 263, "its_intensity_km_per_mol": 336, "total_intensity_km_per_mol": 1435, "highest_polar_longitudinal_frequency_cm-1": 326, "lines": [{"frequency_cm-1": 30, "symmetry": "Ag", "relative_intensity": null, "raman_active": true, "kinetic_energy": "Bi 61%, Cs 27%"}, {"frequency_cm-1": 33, "symmetry": "Bu (⊥ b)", "relative_intensity": 2, "raman_active": false, "kinetic_energy": "Bi 46%, Cs 28%, S 26%"}, {"frequency_cm-1": 39, "symmetry": "Bg", "relative_intensity": null, "raman_active": true, "kinetic_energy": "Bi 47%, Cs 32%, S 21%"}, {"frequency_cm-1": 43, "symmetry": "Au (∥ b)", "relative_intensity": 0, "raman_active": false, "kinetic_energy": "Cs 86%"}, {"frequency_cm-1": 45, "symmetry": "Ag", "relative_intensity": null, "raman_active": true, "kinetic_energy": "Cs 74%, Bi 17%"}, {"frequency_cm-1": 47, "symmetry": "Au (∥ b)", "relative_intensity": 1, "raman_active": false, "kinetic_energy": "Cs 54%, Bi 28%, S 18%"}, {"frequency_cm-1": 48, "symmetry": "Ag", "relative_intensity": null, "raman_active": true, "kinetic_energy": "Bi 59%, Cs 36%"}, {"frequency_cm-1": 50, "symmetry": "Bg", "relative_intensity": null, "raman_active": true, "kinetic_energy": "Cs 83%"}, {"frequency_cm-1": 52, "symmetry": "Bu (⊥ b)", "relative_intensity": 6, "raman_active": false, "kinetic_energy": "Cs 48%, Bi 44%"}, {"frequency_cm-1": 53, "symmetry": "Au (∥ b)", "relative_intensity": 2, "raman_active": false, "kinetic_energy": "Cs 78%"}, {"frequency_cm-1": 56, "symmetry": "Bg", "relative_intensity": null, "raman_active": true, "kinetic_energy": "Cs 79%, Bi 19%"}, {"frequency_cm-1": 59, "symmetry": "Ag", "relative_intensity": null, "raman_active": true, "kinetic_energy": "Cs 85%"}, {"frequency_cm-1": 61, "symmetry": "Au (∥ b)", "relative_intensity": 2, "raman_active": false, "kinetic_energy": "Bi 58%, S 26%, Cs 15%"}, {"frequency_cm-1": 61, "symmetry": "Bu (⊥ b)", "relative_intensity": 4, "raman_active": false, "kinetic_energy": "Cs 72%, S 18%"}, {"frequency_cm-1": 65, "symmetry": "Au (∥ b)", "relative_intensity": 1, "raman_active": false, "kinetic_energy": "Bi 81%"}, {"frequency_cm-1": 65, "symmetry": "Bg", "relative_intensity": null, "raman_active": true, "kinetic_energy": "Cs 62%, Bi 28%"}, {"frequency_cm-1": 68, "symmetry": "Ag", "relative_intensity": null, "raman_active": true, "kinetic_energy": "Bi 44%, Cs 43%"}, {"frequency_cm-1": 68, "symmetry": "Bg", "relative_intensity": null, "raman_active": true, "kinetic_energy": "Bi 60%, Cs 30%"}, {"frequency_cm-1": 74, "symmetry": "Ag", "relative_intensity": null, "raman_active": true, "kinetic_energy": "Bi 59%, Cs 25%, S 17%"}, {"frequency_cm-1": 77, "symmetry": "Bu (⊥ b)", "relative_intensity": 7, "raman_active": false, "kinetic_energy": "Cs 67%, Bi 19%"}, {"frequency_cm-1": 83, "symmetry": "Bu (⊥ b)", "relative_intensity": 22, "raman_active": false, "kinetic_energy": "S 55%, Bi 27%, Cs 18%"}, {"frequency_cm-1": 85, "symmetry": "Bg", "relative_intensity": null, "raman_active": true, "kinetic_energy": "S 72%, Bi 27%"}, {"frequency_cm-1": 93, "symmetry": "Ag", "relative_intensity": null, "raman_active": true, "kinetic_energy": "S 80%, Bi 15%"}, {"frequency_cm-1": 94, "symmetry": "Au (∥ b)", "relative_intensity": 22, "raman_active": false, "kinetic_energy": "S 66%, Cs 17%, Bi 17%"}, {"frequency_cm-1": 96, "symmetry": "Bg", "relative_intensity": null, "raman_active": true, "kinetic_energy": "Bi 73%, S 19%"}, {"frequency_cm-1": 121, "symmetry": "Ag", "relative_intensity": null, "raman_active": true, "kinetic_energy": "S 92%"}, {"frequency_cm-1": 130, "symmetry": "Au (∥ b)", "relative_intensity": 38, "raman_active": false, "kinetic_energy": "S 84%", "motion": "stretches Bi–S"}, {"frequency_cm-1": 140, "symmetry": "Bu (⊥ b)", "relative_intensity": 18, "raman_active": false, "kinetic_energy": "S 93%"}, {"frequency_cm-1": 142, "symmetry": "Bg", "relative_intensity": null, "raman_active": true, "kinetic_energy": "S 93%"}, {"frequency_cm-1": 157, "symmetry": "Ag", "relative_intensity": null, "raman_active": true, "kinetic_energy": "S 96%", "motion": "stretches Bi–S"}, {"frequency_cm-1": 159, "symmetry": "Au (∥ b)", "relative_intensity": 0, "raman_active": false, "kinetic_energy": "S 96%"}, {"frequency_cm-1": 164, "symmetry": "Bg", "relative_intensity": null, "raman_active": true, "kinetic_energy": "S 95%", "motion": "stretches Bi–S"}, {"frequency_cm-1": 164, "symmetry": "Bu (⊥ b)", "relative_intensity": 93, "raman_active": false, "kinetic_energy": "S 81%, Bi 19%", "motion": "stretches Bi–S"}, {"frequency_cm-1": 219, "symmetry": "Bu (⊥ b)", "relative_intensity": 47, "raman_active": false, "kinetic_energy": "S 98%", "motion": "stretches Bi–S"}, {"frequency_cm-1": 222, "symmetry": "Au (∥ b)", "relative_intensity": 17, "raman_active": false, "kinetic_energy": "S 96%", "motion": "stretches Bi–S"}, {"frequency_cm-1": 225, "symmetry": "Ag", "relative_intensity": null, "raman_active": true, "kinetic_energy": "S 97%", "motion": "stretches Bi–S"}, {"frequency_cm-1": 231, "symmetry": "Bg", "relative_intensity": null, "raman_active": true, "kinetic_energy": "S 94%", "motion": "stretches Bi–S"}, {"frequency_cm-1": 258, "symmetry": "Ag", "relative_intensity": null, "raman_active": true, "kinetic_energy": "S 88%", "motion": "stretches Bi–S"}, {"frequency_cm-1": 263, "symmetry": "Au (∥ b)", "relative_intensity": 100, "raman_active": false, "kinetic_energy": "S 86%", "motion": "stretches Bi–S"}, {"frequency_cm-1": 277, "symmetry": "Bg", "relative_intensity": null, "raman_active": true, "kinetic_energy": "S 87%", "motion": "stretches Bi–S"}, {"frequency_cm-1": 285, "symmetry": "Bu (⊥ b)", "relative_intensity": 35, "raman_active": false, "kinetic_energy": "S 85%", "motion": "stretches Bi–S"}, {"frequency_cm-1": 300, "symmetry": "Ag", "relative_intensity": null, "raman_active": true, "kinetic_energy": "S 88%", "motion": "stretches Bi–S"}, {"frequency_cm-1": 309, "symmetry": "Au (∥ b)", "relative_intensity": 0, "raman_active": false, "kinetic_energy": "S 92%", "motion": "stretches Bi–S"}, {"frequency_cm-1": 317, "symmetry": "Bg", "relative_intensity": null, "raman_active": true, "kinetic_energy": "S 93%", "motion": "stretches Bi–S"}, {"frequency_cm-1": 321, "symmetry": "Bu (⊥ b)", "relative_intensity": 6, "raman_active": false, "kinetic_energy": "S 90%", "motion": "stretches Bi–S"}]}, "ground_state": {"method": "r²SCAN+rVV10", "program": "dft", "energy_above_hull_meV_per_atom": 30, "magnetic_order": "none"}, "notes_on_the_results": {"notes": ["The second strongest line, at 164 cm⁻¹, is 93% as strong as the strongest, so a small error could make them change places.", "The Born charges, as means over directions and each element's atoms, are 1.40 for Cs, 3.21 for Bi and −2.31 for S. A line's dipole needn't follow from the mean Born charges, since their principal values run from 1.38 to 5.29 for Bi and from −3.95 to −1.06 for S.", "The remaining notes are on the crystal's structure and ground state.", "The crystal lies 30 meV per atom above another structure of this formula, one built by analogy with a form of RbBiS₂, in space group R-3m."]}, "run_times": {"this_property": ["r²SCAN+rVV10 finite-difference Γ-point phonons with their ground state (16 atoms, 36 k-points): 2.9 min on 16 vCPUs (Intel Xeon).", "r²SCAN DFPT permittivity and Born charges with their ground state (16 atoms, 36 k-points, further k-points of its own for the field's response): 40 s on 16 vCPUs (AMD EPYC).", "Together these used 57 vCPU-minutes."]}}